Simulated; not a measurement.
{"material": "amorphous Sm₀.₉Ta₀.₁O₁.₆ on GaN", "family": "amorphous insulators on GaN and silicon carbide", "design": {"channel": "GaN", "host": "Sm", "guest": "Ta", "share": 0.1, "nitrogen": 0}, "what": "one cell of amorphous Sm₀.₉Ta₀.₁O₁.₆", "formula": "Sm34Ta4O61", "method": "Quenched from the melt with the learned potential PET-MAD, which also gave the vibrations, and relaxed with its cell in r²SCAN (our DFT code). The gap with vibrations is from one snapshot, so its difference from the gap at rest is noisy. A gap is at Γ. It passes over one filled level for every 20 anions, and up to as many empty ones that are spread over fewer than ten atoms. The optical permittivity is from r²SCAN in VASP.", "check_against_measurements": {"summary": "Barriers for holes were compared with 18 photoemission values from three groups, mostly of simple oxides on GaN. A change of insulator within one group's values was 0.63 eV off, against 1.03 eV for predicting no change, but among the metal oxides alone it was hardly better than predicting no change. Barriers for electrons failed the same check (1.6 eV off, no better than no change), and oxynitrides, the interface's own dipole and the other properties are unchecked.", "properties": {"barrier for holes": {"bar": "missed, with an error in a change of 0.63 eV, where 0.5 was allowed and predicting no change gives 1.03", "least_change_taken_as_resolved": "0.65 eV"}}, "failed": {"barrier for electrons": "an error in a change of 1.63 eV, against a bar of 0.50 and 1.60 for predicting no change"}}, "known_limit": "Against 12 measured cases on GaN and SiC, ten of this method's conduction edges were within about 0.8 eV, as often high as low. MgO's was about 3 eV too low, and that of an oxide of Al and Ti 1.5 eV too high. So a change in the barrier for electrons between insulators was no better than predicting none. Where our DFT code holds a lanthanide's 4f shell in the core, it uses pslibrary's PAW files with an added f projector. That projector was set by agreement with VASP, so a repeat in VASP isn't wholly independent.", "caveats": ["The learned potential treated Sm as Y. DFT has Sm with its 4f shell in the core, so the edges leave out any 4f levels.", "By our own rule, a cell is partly crystallised if its cations' strongest Bragg peak is over half a perfect crystal's. Glassy ones have 0.15 to 0.4 of it, and some lie between.", "The hybrid's gaps of these glasses can miss those of real films by about 2 eV either way. Silica's is 9.9 eV against a measured 8.9 (Afanas'ev and Stesmans, 2000), and MgO's barriers on GaN are 2.3 eV for holes and 0.1 for electrons, against a measured 1.2 and 2.8 (Supardan and colleagues, 2019)."], "quench_ps": 13.8, "partly_crystallised": false, "density_g_cm3": 7.127, "optical_permittivity_zz": 3.962, "gap_ev": {"r2scan": 3.735, "hse06": 4.719, "dielectric_dependent_pbe0": 5.478, "dielectric_dependent_pbe0_with_vibrations": 5.172}, "cations": {"Sm": {"anions_around": 6.382, "median_bond_angstrom": 2.364}, "Ta": {"anions_around": 5.5, "median_bond_angstrom": 1.962}}, "largest_force_left_ev_angstrom": 0.02, "structure_from_learned_potential": {"lattice_angstrom": [[11.565, 0.0, 0.0], [0.0, 11.565, 0.0], [0.0, 0.0, 11.565]], "sites_fractional": [["O", 0.4838, 0.9151, 0.1559], ["Sm", 0.8132, 0.2915, 0.1432], ["O", 0.5723, 0.5393, 0.4521], ["O", 0.714, 0.3544, 0.4986], ["Sm", 0.5398, 0.0398, 0.4781], ["Sm", 0.4498, 0.8563, 0.6712], ["O", 0.5217, 0.244, 0.519], ["Sm", 0.3944, 0.9247, 0.9849], ["O", 0.073, 0.0706, 0.6648], ["O", 0.4349, 0.0388, 0.6314], ["Sm", 0.4803, 0.7707, 0.2832], ["O", 0.264, 0.5252, 0.889], ["O", 0.0248, 0.8407, 0.5733], ["O", 0.4203, 0.6576, 0.681], ["O", 0.2392, 0.9483, 0.1133], ["Sm", 0.1636, 0.1047, 0.0158], ["Sm", 0.6901, 0.5595, 0.1004], ["Sm", 0.2911, 0.5299, 0.2968], ["O", 0.7524, 0.9719, 0.2263], ["Sm", 0.1291, 0.9295, 0.7872], ["O", 0.8594, 0.6292, 0.1538], ["O", 0.5454, 0.4545, 0.6678], ["Ta", 0.4436, 0.5594, 0.5527], ["Sm", 0.0871, 0.2367, 0.2883], ["O", 0.7511, 0.385, 0.9854], ["O", 0.5157, 0.5793, 0.0029], ["O", 0.7408, 0.1341, 0.0367], ["O", 0.3063, 0.443, 0.1114], ["O", 0.584, 0.2996, 0.1388], ["Sm", 0.308, 0.0139, 0.2839], ["Ta", 0.8345, 0.0751, 0.3366], ["O", 0.6432, 0.7046, 0.2164], ["Sm", 0.2369, 0.6799, 0.7809], ["O", 0.0314, 0.3519, 0.6459], ["O", 0.7633, 0.6228, 0.9194], ["O", 0.2079, 0.1282, 0.4104], ["O", 0.7966, 0.8454, 0.9919], ["O", 0.0498, 0.757, 0.8332], ["O", 0.7478, 0.4429, 0.2537], ["Sm", 0.0705, 0.0068, 0.4865], ["Sm", 0.1238, 0.2292, 0.7467], ["Sm", 0.1584, 0.787, 0.1834], ["Sm", 0.9437, 0.6989, 0.994], ["O", 0.7707, 0.3133, 0.7094], ["O", 0.0914, 0.6085, 0.1156], ["O", 0.179, 0.3738, 0.3733], ["Sm", 0.1916, 0.7558, 0.4935], ["O", 0.321, 0.4564, 0.5381], ["Sm", 0.8859, 0.2951, 0.5495], ["Sm", 0.7653, 0.5479, 0.4746], ["O", 0.6009, 0.871, 0.5544], ["O", 0.9568, 0.1652, 0.4261], ["O", 0.9858, 0.5227, 0.8962], ["O", 0.1288, 0.6243, 0.6275], ["O", 0.4138, 0.3772, 0.316], ["O", 0.4387, 0.3406, 0.9335], ["O", 0.1712, 0.8855, 0.355], ["Sm", 0.3984, 0.2678, 0.1528], ["Sm", 0.883, 0.9958, 0.0504], ["O", 0.0007, 0.3693, 0.163], ["O", 0.3722, 0.6608, 0.4409], ["O", 0.2568, 0.8371, 0.6548], ["Sm", 0.7856, 0.8749, 0.5388], ["O", 0.739, 0.0606, 0.4772], ["O", 0.4754, 0.1174, 0.0129], ["Ta", 0.3911, 0.4848, 0.9785], ["O", 0.8333, 0.5568, 0.6503], ["Sm", 0.3978, 0.1514, 0.7689], ["Sm", 0.1094, 0.4733, 0.5226], ["O", 0.9783, 0.8391, 0.1375], ["Ta", 0.6179, 0.3175, 0.6371], ["O", 0.3279, 0.692, 0.2078], ["O", 0.7215, 0.1932, 0.2898], ["O", 0.2862, 0.2507, 0.6616], ["Sm", 0.8135, 0.7895, 0.2473], ["O", 0.2649, 0.0564, 0.8641], ["Sm", 0.9781, 0.5305, 0.2596], ["O", 0.1262, 0.612, 0.3691], ["Sm", 0.6918, 0.7884, 0.8571], ["O", 0.5737, 0.2188, 0.7624], ["O", 0.9102, 0.9372, 0.3858], ["O", 0.0231, 0.0222, 0.93], ["O", 0.9356, 0.1301, 0.1998], ["O", 0.4638, 0.1403, 0.2962], ["Sm", 0.6009, 0.3415, 0.3362], ["Sm", 0.1079, 0.4446, 0.0081], ["Sm", 0.5951, 0.0698, 0.1627], ["Sm", 0.9566, 0.7024, 0.6815], ["O", 0.2728, 0.8147, 0.8957], ["Sm", 0.3276, 0.2693, 0.4704], ["O", 0.5233, 0.8775, 0.8444], ["O", 0.806, 0.8178, 0.7144], ["O", 0.9356, 0.4475, 0.437], ["O", 0.136, 0.2745, 0.9312], ["O", 0.4265, 0.9165, 0.3938], ["Sm", 0.8255, 0.4697, 0.8245], ["O", 0.2293, 0.1834, 0.1774], ["Sm", 0.6177, 0.2489, 0.9494], ["O", 0.8128, 0.7202, 0.426]]}, "structure_after_r2scan": {"lattice_angstrom": [[11.753, -0.179, 0.424], [-0.179, 12.088, -0.205], [0.424, -0.205, 11.193]], "sites_fractional": [["O", 0.4711, 0.9271, 0.1669], ["Sm", 0.8237, 0.2856, 0.1382], ["O", 0.5793, 0.5077, 0.5257], ["O", 0.7086, 0.3442, 0.5034], ["Sm", 0.5291, 0.063, 0.4882], ["Sm", 0.4492, 0.8454, 0.6528], ["O", 0.5014, 0.2692, 0.5235], ["Sm", 0.3863, 0.9219, 0.9785], ["O", 0.0442, 0.0743, 0.651], ["O", 0.4491, 0.032, 0.6635], ["Sm", 0.4897, 0.7952, 0.3136], ["O", 0.2848, 0.5102, 0.8556], ["O", 0.0472, 0.8529, 0.573], ["O", 0.4172, 0.6541, 0.727], ["O", 0.2346, 0.965, 0.1171], ["Sm", 0.1565, 0.103, 0.0263], ["Sm", 0.6991, 0.5476, 0.1024], ["Sm", 0.2835, 0.5329, 0.2696], ["O", 0.7424, 0.9716, 0.2187], ["Sm", 0.1181, 0.9394, 0.7567], ["O", 0.8695, 0.6235, 0.1584], ["O", 0.4923, 0.4484, 0.7294], ["Ta", 0.4331, 0.5614, 0.5907], ["Sm", 0.078, 0.2527, 0.2961], ["O", 0.7856, 0.3788, 0.9786], ["O", 0.5451, 0.5796, 0.9585], ["O", 0.748, 0.1299, 0.014], ["O", 0.3434, 0.461, 0.0687], ["O", 0.6008, 0.2922, 0.1264], ["Sm", 0.3083, 0.0264, 0.2869], ["Ta", 0.8218, 0.0724, 0.3299], ["O", 0.6412, 0.6962, 0.2193], ["Sm", 0.2141, 0.6775, 0.8047], ["O", 0.9984, 0.3457, 0.6819], ["O", 0.7893, 0.6074, 0.9129], ["O", 0.1914, 0.1422, 0.4101], ["O", 0.7862, 0.8279, 0.9964], ["O", 0.0327, 0.7831, 0.8221], ["O", 0.7506, 0.4421, 0.2641], ["Sm", 0.0546, 0.0057, 0.4631], ["Sm", 0.1018, 0.2178, 0.7559], ["Sm", 0.1698, 0.7903, 0.1635], ["Sm", 0.9425, 0.7034, 0.9825], ["O", 0.7341, 0.3495, 0.73], ["O", 0.1399, 0.5787, 0.1426], ["O", 0.1817, 0.3881, 0.3759], ["Sm", 0.2111, 0.7611, 0.48], ["O", 0.3075, 0.4714, 0.559], ["Sm", 0.8674, 0.276, 0.5574], ["Sm", 0.771, 0.5322, 0.4637], ["O", 0.5917, 0.8685, 0.4889], ["O", 0.942, 0.1566, 0.417], ["O", 0.0367, 0.5439, 0.8923], ["O", 0.1248, 0.6385, 0.6323], ["O", 0.4181, 0.3951, 0.2992], ["O", 0.4674, 0.3341, 0.9222], ["O", 0.168, 0.8918, 0.3468], ["Sm", 0.4028, 0.2858, 0.1203], ["Sm", 0.8745, 0.9912, 0.0307], ["O", 0.01, 0.3645, 0.1469], ["O", 0.4146, 0.6811, 0.4912], ["O", 0.2616, 0.8264, 0.6759], ["Sm", 0.7632, 0.8773, 0.5393], ["O", 0.7334, 0.0694, 0.4875], ["O", 0.4741, 0.1197, 0.9975], ["Ta", 0.4288, 0.4832, 0.9097], ["O", 0.883, 0.5389, 0.6212], ["Sm", 0.3823, 0.1665, 0.7934], ["Sm", 0.0903, 0.4795, 0.5422], ["O", 0.9823, 0.8381, 0.1263], ["Ta", 0.5943, 0.3446, 0.6415], ["O", 0.3192, 0.7149, 0.2762], ["O", 0.7178, 0.1852, 0.2881], ["O", 0.2688, 0.2338, 0.6584], ["Sm", 0.8129, 0.7895, 0.2464], ["O", 0.2636, 0.0283, 0.8676], ["Sm", 0.9876, 0.5255, 0.26], ["O", 0.1136, 0.6075, 0.3895], ["Sm", 0.664, 0.749, 0.8758], ["O", 0.568, 0.2178, 0.7314], ["O", 0.888, 0.9351, 0.3787], ["O", 0.0167, 0.0583, 0.9056], ["O", 0.933, 0.1207, 0.1876], ["O", 0.4645, 0.1564, 0.3076], ["Sm", 0.5907, 0.331, 0.3354], ["Sm", 0.1488, 0.4405, 0.9975], ["Sm", 0.591, 0.0804, 0.1504], ["Sm", 0.9472, 0.716, 0.6568], ["O", 0.2547, 0.7748, 0.9732], ["Sm", 0.3151, 0.2843, 0.4643], ["O", 0.5162, 0.8524, 0.8391], ["O", 0.7683, 0.7902, 0.709], ["O", 0.9421, 0.402, 0.4225], ["O", 0.1984, 0.2618, 0.9241], ["O", 0.3943, 0.9341, 0.4288], ["Sm", 0.8737, 0.4631, 0.8141], ["O", 0.2346, 0.2026, 0.1782], ["Sm", 0.6479, 0.2525, 0.9169], ["O", 0.82, 0.7135, 0.4379]]}, "run_times": ["r²SCAN and HSE06 on the channel's crystal in our DFT code (4 atoms): 11 s on 16 vCPUs (Intel Xeon).", "melt, quench and vibrations of the glass with PET-MAD, 6 runs (99 atoms): 918 to 1,088 s each on 4 vCPUs (Intel Xeon).", "r²SCAN relaxation of the glass in our DFT code, 6 runs (99 atoms): 231 to 822 s each on 16 vCPUs (AMD EPYC, Intel Xeon).", "levels of the glass in our DFT code, once with HSE06 and twice with dielectric-dependent PBE0, 6 runs (99 atoms): 225 to 542 s each on 16 vCPUs (AMD EPYC, Intel Xeon).", "melt and quench of the insulator on the channel with PET-MAD, 10 runs (281 atoms): 718 to 1,325 s each on 16 vCPUs (AMD EPYC, Intel Xeon).", "r²SCAN relaxation of the stack in our DFT code, 10 runs (371 atoms): 453 to 1,570 s each on 16 vCPUs (AMD EPYC, Intel Xeon)."]}